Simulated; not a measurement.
{"step": "Ru(tmm)(CO)2* → Ru(CO)2* + tmm*", "abbreviations": {"tmm": "trimethylenemethane, C4H6"}, "face": "CsCl-type RuSi(110)", "about": "Part of a network of reactions for the thermal atomic layer deposition of RuSi on itself. The slab was cut from the crystal at rev-vdW-DF2's lattice (a = 2.931 Å), and is 6.3 Å thick, with its lowest 50% of atoms held and Ru and Si outermost. In rev-vdW-DF2 it had the lowest surface energy of 8 endings of 5 low-index faces that aren't polar, each in its smallest cell, at chemical potentials midway between those of the film's equilibria with its two neighbouring solids. In rev-vdW-DF2's tests of this slab with Cl, CO and an adatom, a finer k-mesh than the energies' moved an energy of adsorption by up to 0.03 eV (1.5%), a wider cell (where the site was the same) by 0.02 eV (1.1%), and more held layers by 0.04 eV (2.2%), where the percentages are of those energies' mean size. The film is taken to be this form of the crystal, though it may grow in another, or be amorphous.", "method": "Plane-wave PAW DFT in our DFT code. rev-vdW-DF2 made the structures and vibrations, from starts that learned potentials proposed, and r²SCAN+rVV10, optB88-vdW and RPBE are single points on those structures. optB88-vdW is close kin to rev-vdW-DF2, so their agreement shows little, and RPBE has no dispersion, so it binds large fragments too weakly. A star marks what is adsorbed. Each fragment is alone in its cell on a clean face, where a film that grows is crowded and rough. Energies are electronic, with no zero-point energy unless they say so. The slab is Ru32Si32, with its lowest 32 atoms held, in a cell of 0.97 nm² by 25 Å, with a dipole correction. Its k-mesh is 2×2 shifted for structures and 3×3 for energies, which are extrapolated from a Gaussian smearing of 0.2 eV. Each energy had a search for lower electronic states. rev-vdW-DF2's also tested for a magnet, and the other methods have spin only where it found one. Wavenumbers are with the slab held still, so by the reduced mass the stretch of a bond to one of its atoms is too low, by up to about half where that atom is much the lighter. Reactants and products are each at their lowest found, and apart, from runs that aren't among those timed here. Atoms count as bonded within 1.22 times the sum of their covalent radii plus 0.1 Å, and hollows of different stacking aren't told apart.", "search": "The learned potential PET-MAD began 32 scans, and refined the lowest, which it also tried at 24 other places. Another learned potential climbed from 32 copies of the lowest tops. DFT tried 2 of the lowest paths, and a lower one may exist. Moves between sites and conformers are taken to be faster than the step. One calculator jumped between all these structures, which is the likely cause of any warning on its trajectory's energy.", "known_errors": ["Against 15 barriers of small molecules on Ru, Rh, Ir and NiAl, derived from measurements (three are those of functionals that match molecular beams, one of them RPBE), the mean absolute error was 0.41 eV (46% of the mean size) in rev-vdW-DF2, 0.50 (55%) in r²SCAN+rVV10, 0.35 (39%) in optB88-vdW and 0.16 (18%) in RPBE. On average rev-vdW-DF2 put the 7 from the gas 0.56 eV (77%) too low, the 5 splittings on the surface 0.29 eV (31%) too low and the 3 recombinations 0.28 eV (22%) too high. In rev-vdW-DF2, 29 differences between them of over 0.2 eV (0.87 on average) were 58% off, and 86% had the right sign. So rev-vdW-DF2 missed our pass mark (0.2 eV and 25%, with differences under 50% off and 85% right in sign). RPBE met it. Trends between faces are barely tested. No measured case had a halogen, a precursor or a large ligand, or was on Mo or a silicide.", "In all 26 whole reactions that were checked against tabulated enthalpies (of metal halides, carbonyls and RuO₄), all four methods put the way from the gaseous precursor to the film too far uphill, by a mean 1.6 to 1.9 eV a molecule (47% to 57% of the mean size). Their spread doesn't show this error, and how it's shared among the steps is unknown.", "A random 162 steps were searched again on PET-MAD alone, about three times as hard and from another seed. In rev-vdW-DF2 its top was over 0.1 eV lower (about 14% of a typical barrier) in 24, and that much higher in 11. Only 10 of the lower ones were converged saddles that lead to the products, and those were at most 0.5 eV lower.", "As a test of the program alone, VASP made r²SCAN+rVV10 single points on the same structures for 1099 steps of smaller fragments without spin. Its barriers differed from our DFT code's by a mean 0.004 eV (0.6% of their mean size), and by at most 0.03."], "outcome": "The top is a saddle that was converged on DFT's forces, with a negative curvature along its mode. DFT relaxations from its two sides gave the structures before and after it. Those could stop at 0.05 eV/Å, so either may be a shelf and no true minimum.", "top_above_the_reactants_eV": {"rev-vdW-DF2": 1.29, "r²SCAN+rVV10": 1.37, "optB88-vdW": 1.14, "RPBE": 1.15, "range": "0.23 eV, 19% of their mean size (0.23 eV without RPBE)"}, "reaction_energy_eV": {"rev-vdW-DF2": 0.18, "r²SCAN+rVV10": 0.14, "optB88-vdW": 0.11, "RPBE": 0.11, "range": "0.07 eV, 52% of their mean size (0.07 eV without RPBE)", "signs": "agree"}, "rates": {"about": "By transition-state theory, at kT/h over the highest in free energy of the top and the two sides, with no tunnelling, diffusion or count of equivalent paths. Where two fragments meet, a constant is per site, and is to be multiplied by both coverages. The adsorbate's atoms vibrate harmonically on a rigid slab, with imaginary modes and those under 50 cm⁻¹ raised to that, which understates the entropy of what is loosely bound.", "°C": [200, 300, 400], "forward": {"rev-vdW-DF2_zero_point_change_to_the_top_eV": -0.02, "rev-vdW-DF2_prefactor_over_the_top_at_300_°C_per_s": "1.7e+13", "log10_rate_constant_per_s": {"rev-vdW-DF2": [-0.3, 2.1, 3.8], "r²SCAN+rVV10": [-1.1, 1.4, 3.2], "optB88-vdW": [1.3, 3.4, 4.9], "RPBE": [1.2, 3.3, 4.8], "range": [2.4, 2.0, 1.7], "range_without_RPBE": [2.4, 2.0, 1.7]}}, "backward": {"rev-vdW-DF2_zero_point_change_to_the_top_eV": -0.02, "rev-vdW-DF2_prefactor_over_the_top_at_300_°C_per_s": "6.6e+12", "log10_rate_constant_per_s": {"rev-vdW-DF2": [1.2, 3.2, 4.7], "r²SCAN+rVV10": [0.0, 2.2, 3.8], "optB88-vdW": [2.1, 4.0, 5.3], "RPBE": [1.9, 3.8, 5.2], "range": [2.1, 1.8, 1.5], "range_without_RPBE": [2.1, 1.8, 1.5]}}}, "in_rev-vdW-DF2": {"apart": {"Ru(tmm)(CO)2*": "Ru to 2 Ru and 1 Si; C to 1 Ru (×3)", "Ru(CO)2*": "Ru to 2 Ru and 2 Si; C to 1 Ru", "tmm*": "C to 1 Ru (×2); C to 1 Si"}, "along_the_path": {"before": {"eV_against_the_top_on_the_structures_mesh": -0.89, "parting_Ru1–C9_Å": 2.27, "bonded": "Ru to 2 Ru and 2 Si; C to 1 Si; C to 1 Ru (×3)"}, "top": {"eV_against_the_top_on_the_structures_mesh": 0.0, "parting_Ru1–C9_Å": 2.85, "bonded": "Ru to 1 Ru and 1 Si; C to 1 Si; C to 1 Ru (×2)"}, "after": {"eV_against_the_top_on_the_structures_mesh": -0.92, "parting_Ru1–C9_Å": 3.79, "bonded": "Ru to 2 Ru and 2 Si; C to 1 Si; C to 1 Ru (×2)"}}, "at_the_top": {"bonds_to_the_slab_Å": {"Ru1–Si(s)": [2.29], "Ru1–Ru(s)": [3.02], "C2–Si(s)": [1.94], "C6–Ru(s)": [2.27], "C9–Ru(s)": [2.27]}, "own_bonds_Å": {"C2–C5": 1.48, "C5–C6": 1.44, "C5–C9": 1.44, "Ru1–C12": 1.87, "C12–O13": 1.16, "Ru1–C14": 1.88, "C14–O15": 1.16}, "bader_charge_e": -1.09, "bader_charges_e": {"Ru1": 0.2, "C2": -0.59, "C5": -0.02, "C6": -0.15, "C9": -0.19, "C12": 0.85, "O13": -1.13, "C14": 0.86, "O15": -1.12}, "work_function_eV": {"clean": 5.14, "with_it": 5.02}, "d_band_centre_of_the_bonded_atoms_when_clean_eV": -1.33, "largest_move_of_a_slab_atom_Å": 0.58, "wavenumbers_cm-1": "54i 21 52 69 85 91 114 133 159 176 302 312 359 378 389 409 437 445 454 490 518 620 686 724 745 843 867 918 1002 1010 1029 1047 1280 1315 1397 1412 1449 1911 1959 2707 2994 3000 3069 3073 3077", "structure_Å": "Ru1 0.00 0.00 1.93; C2 -1.51 5.08 2.46; H3 -2.40 4.62 2.91; H4 -1.27 6.04 2.94; C5 -0.35 4.17 2.35; C6 0.96 4.74 2.22; H7 1.09 5.73 2.68; H8 1.79 4.06 2.44; C9 -0.62 2.76 2.24; H10 0.23 2.11 2.57; H11 -1.58 2.45 2.66; C12 1.48 -0.71 2.82; O13 2.34 -1.19 3.45; C14 -1.34 -0.83 2.94; O15 -2.11 -1.41 3.60; Si(s) 0.07 0.40 -0.33; Ru(s) 0.95 -1.99 -0.14; Si(s) -1.70 5.32 0.55; Ru(s) 0.90 5.15 -0.02; Ru(s) -0.74 2.71 -0.02"}}, "run_times": ["a search for a fragment's poses with the learned potential PET-MAD (79 atoms): 662 s on 16 vCPUs (AMD EPYC).", "a search for a step's saddles with the learned potential PET-MAD (79 atoms): 1,322 s on 16 vCPUs (AMD EPYC).", "rev-vdW-DF2 search for a saddle and its ends in our DFT code, with the learned potential PET-MAD choosing the steps, 2 runs (79 atoms): 415 to 447 s each on 16 vCPUs (AMD EPYC).", "rev-vdW-DF2 relaxation of a slab in our DFT code (64 atoms): 22 s on 16 vCPUs (AMD EPYC).", "rev-vdW-DF2 single point on a slab in our DFT code, with a search for lower electronic states, 3 runs (64 to 79 atoms): 13 to 239 s each on 16 vCPUs (AMD EPYC).", "r²SCAN+rVV10 single point on a slab in our DFT code, with a search for lower electronic states, 2 runs (64 to 79 atoms): 79 to 178 s each on 16 vCPUs (AMD EPYC).", "optB88-vdW single point on a slab in our DFT code, with a search for lower electronic states, 2 runs (64 to 79 atoms): 22 to 39 s each on 16 vCPUs (AMD EPYC).", "RPBE single point on a slab in our DFT code, with a search for lower electronic states, 2 runs (64 to 79 atoms): 19 to 24 s each on 16 vCPUs (AMD EPYC).", "searches for saddles and their ends with a learned potential, and not DFT (79 atoms): 41 s on one shared H100.", "rev-vdW-DF2 force constants of an adsorbate by finite differences in our DFT code, 3 runs (79 atoms): 244 to 482 s each on 16 vCPUs (AMD EPYC)."]}